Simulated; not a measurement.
{"formula": "InGa2TiBr6", "space_group": "P-1", "property": "band gap", "method": {"name": "HSE06, without phonons or spin–orbit coupling", "program": "dft", "known_error": "In our tests on 44 magnetic insulators of 3d metals, HSE06 missed the measured gap, mostly an edge of absorption, by 0.7 eV on average, and was usually too wide."}, "notes": ["Whether the gap is direct is judged in the zone of the magnetic cell, which is twice as large as the crystal's primitive cell and folds its bands.", "HSE06 can hold up moments and open a false gap in a compound that is really a metal, as many with one d electron or a mixed valence are.", "HSE06 with spin–orbit coupling isn't set up here for magnets.", "Spin–orbit coupling, which is left out, may change this gap.", "The remaining notes are on the crystal's structure and ground state.", "r²SCAN+U+rVV10 can choose the wrong magnetic order, or give one to a crystal that really has none.", "A U can give moments to a compound with one d electron that really has none, as it does the metal SrVO₃, and VO₂, whose ions really pair.", "With a U, an order of the d orbitals can distort a crystal far more than it really does."], "caution": "The crystal's structure or ground state is in some doubt; see the notes after the results.", "values": {"band_gap_eV": 1.22, "gap_type": "indirect", "least_direct_gap_eV": 1.34, "band_gap_with_spin_orbit_eV": null, "sizes_of_the_largest_moments_within_atomic_spheres_μB": {"Ti": 0.86}}, "structure": {"cell": {"a": 6.453, "b": 6.645, "c": 7.212, "alpha": 101.09, "beta": 97.54, "gamma": 110.64}, "sites": [["In", "1a", 0, 0, 0], ["Ga", "2i", 0.4027, 0.2939, 0.8435], ["Ti", "1g", 0, 0.5, 0.5], ["Br", "2i", 0.1896, 0.6708, 0.2366], ["Br", "2i", 0.2291, 0.2492, 0.4749], ["Br", "2i", 0.3242, 0.8027, 0.7677]], "relaxed_in": "r²SCAN+U+rVV10 (U = 1.4 eV on Ti)", "starting_structure": "a calculated one from the Alexandria database"}, "ground_state": {"method": "r²SCAN+U+rVV10", "program": "dft", "energy_above_hull_meV_per_atom": 91, "band_gap_eV": 0.75, "magnetic_order": "antiferromagnetic", "kind_of_order_is_decided_in_this_method": false}, "notes_on_the_results": {"notes": ["The remaining notes are on the crystal's structure and ground state.", "The crystal's relaxation began in space group R3 with 10 atoms in the primitive cell, and didn't keep that symmetry.", "The magnetic order is undecided, since the lowest states are too close to rank with confidence.", "The gap depends on the order: in r²SCAN+U+rVV10 and on the same k-points, another state, with a net moment of 1.0 μB per formula unit, has a gap that is 0.12 eV narrower."]}, "run_times": {"this_property": ["HSE06 single point with band energies, 2 runs (20 atoms, 12 k-points, bands at 8 k-points, spin-polarised): 3.0 to 3.7 min each on 16 vCPUs (Intel Xeon).", "PBEsol+U single point, 2 runs (20 atoms, 8 k-points, spin-polarised): 23 to 26 s each on 4 vCPUs (Intel Xeon).", "PBEsol+U search for the lowest filling of the orbitals (20 atoms, 8 k-points, spin-polarised, light settings): 3.1 min on 4 vCPUs (Intel Xeon).", "Together these used 2.1 vCPU-hours."]}}